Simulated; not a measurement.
{"material": "amorphous Ge₃₉Te₃₃Se₂₈", "nominal_atomic_percent": {"Ge": 39.0, "Se": 28.0, "Te": 33.0}, "how_its_cells_were_made": "A learned potential (a NEP) cooled 6 melts of about 100 atoms (starting temperature 1200 K) at 0.7 K/ps, under 0.3 GPa, and another, PET-MAD, annealed them. VASP, in r²SCAN+rVV10 without spin, then relaxed each glass's atoms and volume at 0 K. The melts were cooled under a load, which was chosen to bring six trial glasses near their measured densities. So fast a quench leaves more disorder than a real glass has, and the composition may really crystallise or unmix.", "cell": "Number 2 of 6. One cell's values scatter about the glass's.", "atoms_in_the_cell": {"Ge": 39, "Se": 28, "Te": 33}, "structure": {"method": "A learned potential's quench, last relaxed in r²SCAN+rVV10 by our DFT code.", "cubic_cell_side_angstrom": 14.479, "positions_angstrom": {"Ge": [[4.36, 8.64, 4.26], [6.55, 1.59, 9.9], [7.87, 13.1, 3.35], [1.9, 4.85, 9.15], [9.66, 7.57, 11.75], [9.12, 1.2, 11.65], [12.59, 8.57, 13.85], [12.96, 0.26, 0.73], [12.48, 3.41, 7.07], [1.18, 2.42, 2.12], [10.78, 7.22, 0.53], [14.16, 2.35, 10.27], [10.31, 14.16, 3.38], [6.77, 4.36, 12.58], [4.03, 12.62, 12.97], [13.99, 9.15, 9.58], [8.94, 8.76, 3.18], [9.25, 10.78, 0.3], [7.8, 10.51, 6.4], [5.31, 5.07, 8.41], [0.84, 9.2, 1.89], [12.46, 7.88, 3.38], [0.95, 9.92, 4.51], [7.54, 14.18, 6.79], [4.27, 3.57, 1.0], [10.06, 8.89, 8.44], [1.27, 9.85, 12.86], [12.86, 14.14, 4.21], [12.79, 0.87, 11.66], [2.03, 2.92, 7.43], [3.95, 10.74, 1.04], [2.72, 7.4, 7.12], [6.34, 7.97, 9.79], [6.66, 6.56, 5.56], [5.89, 12.15, 0.07], [0.27, 1.4, 4.23], [11.74, 10.39, 5.79], [2.66, 12.05, 10.13], [9.83, 2.56, 5.53]], "Se": [[10.57, 6.92, 9.65], [12.54, 3.89, 9.38], [2.17, 7.64, 4.51], [7.53, 10.84, 2.61], [3.73, 6.36, 9.7], [6.36, 3.25, 2.12], [2.28, 12.21, 0.11], [6.2, 13.19, 5.12], [8.64, 8.31, 0.68], [0.49, 6.34, 7.97], [13.87, 10.43, 0.18], [4.75, 3.08, 9.6], [4.52, 4.76, 13.46], [14.01, 14.03, 13.21], [14.14, 13.38, 2.27], [9.43, 8.5, 6.17], [5.48, 8.69, 6.37], [11.91, 10.38, 8.5], [14.12, 7.09, 1.88], [13.32, 8.31, 5.56], [7.44, 6.0, 8.64], [8.8, 2.22, 9.51], [11.51, 1.27, 6.67], [9.89, 2.05, 3.22], [7.43, 11.18, 13.09], [10.5, 5.79, 13.1], [7.33, 7.59, 12.03], [4.61, 5.03, 6.15]], "Te": [[4.18, 10.41, 11.5], [3.12, 14.37, 11.27], [10.79, 5.94, 2.85], [8.05, 4.32, 0.5], [11.36, 10.17, 2.76], [3.62, 11.09, 3.64], [7.93, 10.18, 9.25], [7.39, 2.29, 6.32], [5.82, 7.1, 2.87], [6.43, 14.26, 1.45], [9.75, 12.85, 6.73], [14.21, 7.48, 12.16], [0.2, 3.82, 5.59], [6.07, 13.7, 8.91], [2.42, 4.7, 2.48], [3.76, 1.92, 5.75], [11.66, 13.98, 9.78], [10.6, 4.99, 6.17], [0.71, 0.86, 8.4], [2.03, 14.26, 5.37], [10.8, 9.89, 12.38], [10.48, 13.96, 0.74], [6.64, 1.41, 12.54], [3.49, 11.82, 7.66], [13.32, 2.85, 1.04], [11.08, 2.43, 12.84], [1.48, 9.9, 7.5], [2.94, 8.37, 0.43], [3.05, 1.26, 0.7], [13.68, 12.44, 6.01], [1.4, 3.82, 11.47], [9.63, 13.15, 11.39], [0.14, 11.61, 10.69]]}}, "density": {"method": "The volume that VASP's r²SCAN+rVV10 gave after the learned potential's quench.", "known_error": "It was about 4% under the measured density in 32 chalcogenide glasses and films.", "g_per_cm3": 5.06}, "thermal_conductivity": {"method": "Calculated by the harmonic theory of Allen and Feldman, in r²SCAN+rVV10 without spin, by our plane-wave PAW DFT code. That relaxed the cell's atoms again at its volume, to 0.003 eV/Å, and found its force constants by perturbation theory, at 300 eV and Γ. They were interpolated to 4×4×4 wavevectors. The long-ranged forces of the Born charges are left out in this cell, where the filled and empty levels at that k-point, which may be a defect's, lie within 0.5 eV, and the levels there are smeared by 0.05 eV. A mode's diffusivity sums its couplings to the others by the heat flux, and we gave that sum's delta function a Gaussian's standard deviation of 0.35 meV, which is four spacings of the lower half of the modes. The modes have Bose–Einstein statistics, and the structure is frozen at every temperature. Anharmonicity, the long free paths of sound waves, any electrons' heat and a film's interfaces are left out.", "known_error": "It usually reads low, and it failed its check on changes. For about 35 chalcogenide glasses and films at room temperature, it gave a median of about 0.75 of the measured value, and 0.6 to 1.15 for eight in ten. Most bulk selenides read about 0.7, as did Ge₂Sb₂Te₅, the best-measured film, while one laboratory's films and two Te-rich glasses mostly read high. It followed the changes among bulk Ge–Ga–Se glasses, but among like tellurides it did worse than assuming none. Other temperatures are unchecked, and many such glasses soften or crystallise below 600 K.", "at_300_k_w_per_m_k": 0.146, "along_x_y_and_z_at_300_k_w_per_m_k": [0.15, 0.119, 0.169], "by_temperature_w_per_m_k": {"100 K": 0.134, "150 K": 0.141, "200 K": 0.144, "250 K": 0.145, "300 K": 0.146, "400 K": 0.147, "500 K": 0.147, "600 K": 0.147}}, "run_times": ["r²SCAN+rVV10 relaxation, perturbation theory and Allen–Feldman sums in our DFT code (100 atoms): 1,214 s on 16 vCPUs (AMD EPYC)."]}